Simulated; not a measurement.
{"formula": "GeSb2Te4", "space_group": "R3m", "property": "point defect", "of": {"defect": "Ge on Sb's site", "site": ["Sb", "3a", 0, 0, 0.5739]}, "method": {"name": "r²SCAN+rVV10 supercell at one k-point, searched from several starting structures in PBEsol, corrected for its size, and set against HSE06's band edges", "program": "VASP 6.6.1, with our DFT code for the band edges and the permittivity, and pydefect 0.10.1 for the correction", "known_error": "This sort of defect wasn't checked systematically, but donors' levels deeper than 0.1 eV were 0.4 eV from measured ones on average, and anion vacancies' 0.6 eV; formation energies were 0.5 eV off for Schottky and Frenkel pairs, nearly all in halides, and a like calculation of neutral oxygen vacancies was 0.8 eV off."}, "notes": ["Only the nearest neighbours are listed, so longer bonds may be left out.", "The remaining notes are on the crystal's structure and ground state.", "Without spin–orbit coupling, a narrow gap in r²SCAN+rVV10 of a compound of Sb, Te, Hg or Tl can be too wide as well as too narrow.", "With spin–orbit coupling a gap in r²SCAN+rVV10 is usually too narrow, so it needn't be nearer the real one than the gap without."], "caution": "Some of these results are doubtful; see the notes after them.", "values": {"host_band_gap_eV": 0.4, "stable_charges": [0, -1], "transition_levels": [{"charges": "0/-1", "above_valence_band_eV": 0.0, "below_conduction_band_eV": 0.4, "kind": "shallow acceptor"}], "formation_energy_with_fermi_level_at_valence_band_top_eV": {"0": -0.16, "-1": -0.16}, "formation_energy_with_fermi_level_in_mid_gap_eV": -0.36, "growth_for_these_energies": {"favours_the_defect": "most", "chemical_potentials_from_elements_at_0_K_eV": {"Ge": 0.0, "Sb": -0.11}, "in_equilibrium_with": ["the phases into which the crystal would decompose, in its place", "elemental Ge", "solid GeSbTe₃ (structure by analogy)", "solid GeSb₆Te₁₀ (structure by analogy)"]}}, "structure": {"cell": {"a": 4.243, "c": 41.948}, "sites": [["Ge", "3a", 0, 0, 0], ["Sb", "3a", 0, 0, 0.1452], ["Sb", "3a", 0, 0, 0.5739], ["Te", "3a", 0, 0, 0.2821], ["Te", "3a", 0, 0, 0.4379], ["Te", "3a", 0, 0, 0.7], ["Te", "3a", 0, 0, 0.8603]], "relaxed_in": "r²SCAN+rVV10", "starting_structure": "a calculated one from the Materials Project"}, "ground_state": {"method": "r²SCAN+rVV10", "program": "our DFT code", "energy_above_hull_meV_per_atom": 15, "magnetic_order": "none"}, "notes_on_the_results": {"notes": ["Its formation energy is below zero at every Fermi level, so either the crystal takes up this defect in bulk, or a competing phase that would limit it isn't listed.", "Charges from +1 to −1 were calculated, in a supercell of 49 atoms whose images lie 11.2 Å apart. There, at one mean-value k-point, away from Γ, VASP relaxed nine defect structures with PBEsol, and then, with r²SCAN+rVV10, the best at each charge that the defect held. A relaxation stops, often at its first step in the second functional, once it is predicted to gain under 4 meV more in the first or 8 meV in the second, and that gain is counted. One that runs out of steps may have up to 50 meV left. The size correction (after Kumagai and Oba) uses a static permittivity of 34 to 156 by axis, from our DFT code's perturbation theory with r²SCAN. That functional gives this crystal a direct gap of only 0.25 eV, so the permittivity is a rough one, from a coarse k-mesh that avoids the points of high symmetry. Of two sites it is on the one that is lowest at a charge of −1, by 0.04 eV in PBEsol. Its other charges were started only there, and on another site its levels may differ.", "Aligned by the mean electrostatic potential, HSE06's valence-band top lies 0.05 eV below r²SCAN+rVV10's, and its conduction-band bottom 0.07 eV above r²SCAN+rVV10's, whose gap is 0.28 eV with the supercell's settings. Spin–orbit coupling is left out, and may narrow that gap by up to a few tenths of an eV. Unless it is said below, a deep level stays put while those edges move, so its depth changes by that edge's shift.", "The level (0/−1) is shallow: no deeper state of its hole was found by a search that began in PBEsol, and a hydrogen-like model with a calculated band mass of 0.24 free-electron masses binds it by under 0.01 eV.", "At a charge of −1, it has 6 Te at 2.92 to 3.11 Å, where Sb had 6 Te at 3.00 to 3.14 Å.", "These energies put the crystal 15 meV per atom above its competing phases of other formulas, which is within the functional's error, so it is taken as level with them, which narrows the chemical potentials' range or fixes them.", "The remaining notes are on the crystal's structure and ground state.", "Another structure of this formula, one from Alexandria in space group R-3m, lies 7 meV per atom below the crystal."]}, "run_times": {"this_property": ["Our DFT code, r²SCAN single point, 2 runs (7 atoms): 5 s (49 k-points) and 8 s (196 k-points) on 4 vCPUs (AMD EPYC 9R45).", "Our DFT code, r²SCAN single point with band energies, 4 runs (7 atoms): from 6 s (121 k-points, bands at 3 k-points) to 14 s (121 k-points, bands at 88 k-points) on 4 vCPUs, summing to 39 s.", "Our DFT code, HSE06 single point with band energies, 2 runs (7 atoms, 100 k-points, bands at 3 k-points): 74 to 80 s each on 16 vCPUs (AMD EPYC).", "Our DFT code, r²SCAN DFPT permittivity and Born charges with their ground state (7 atoms, 49 k-points): 4.8 min on 4 vCPUs (Intel Xeon 6975P-C).", "Our DFT code, r²SCAN DFPT Γ-point phonons with their ground state (7 atoms, 49 k-points): 14 min on 4 vCPUs (AMD EPYC 9R45).", "pydefect, finite-size charge corrections, 8 runs: 2 to 3 s each on 4 vCPUs, summing to 18 s.", "Its runs, timed or not, include those on the perfect crystal, and any on an element, but not those behind its hull of competing phases."]}}